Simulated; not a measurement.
{"material": "amorphous Sc₁O₁.₀₉N₀.₂₇ on 3C-SiC", "family": "amorphous insulators on silicon, germanium and other cubic channels", "design": {"channel": "3C-SiC", "host": "Sc", "guest": null, "share": 0.2, "nitrogen": 0.2}, "what": "one periodic stack of amorphous Sc₁O₁.₀₉N₀.₂₇ and 3C-SiC(001), with two interfaces", "formula": "Sc38C60N14O56Si70", "method": "A stack is periodic, with two abrupt interfaces on 3C-SiC(001), and has no native oxide, interlayer, hydrogen or fixed charge. Both of the channel's faces end in Si. The insulator has just enough extra anions to take the electrons of the faces' cut bonds. The insulator was melted and quenched between the faces by the learned potential PET-MAD, with every mass set to 25 u, under restraints that keep the channel whole, its back bonds free of anions, the anions apart and the film unpolarised. Then r²SCAN relaxed it for up to about eight steps at one k-point, with the channel's inner planes held, and lined up the two sides by the potentials at their atoms. The insulator's edges are medians over 6 cells of the glass alone, which PET-MAD quenched and r²SCAN relaxed. They are from PBE0 with 1/ε∞ of exact exchange, in one snapshot of PET-MAD's zero-point and 300 K vibrations. The channel's edges are HSE06's at r²SCAN's lattice, with the valence edge raised as spin–orbit coupling raises r²SCAN's. The code is our DFT code, but for the channel's lattice and spin–orbit shift and the glass's ε∞, which are VASP's.", "check_against_measurements": {"summary": "This method failed its check, against internal photoemission from one group on 12 channels and photoemission from seven groups on silicon. Between channels, a change in the insulator's conduction edge over the channel's valence edge was 0.68 eV off (root mean square), where 0.5 was allowed and predicting no change gives 0.70. A change of insulator was 0.69 eV off for electrons, against 0.64, and 0.87 for holes, against 0.92. Without silica, both were about twice as far off as predicting no change. Against internal photoemission, the conduction edges of insulators other than silica lay 0.5 eV too low on silicon, on average, and 0.5 eV too high on germanium. Barriers for holes were 0.7 eV too high on average, and Al₂O₃'s and HfO₂'s on silicon 0.9 to 2.3 eV too high. Nine of the alloy channels weren't compared, SiGe among them. The channel's gap, which the barrier for electrons subtracts, is unchecked, as are the density, the permittivity and the bonds.", "properties": {}}, "caveats": ["The potential feels no long-range field, and it sets where the ions near the interface end up, and so the interface's dipole. Melting eight pairs again in r²SCAN moved their mean barriers by up to 0.7 eV, and the standard errors leave that out.", "A stack has a gap if r²SCAN gives it over 0.3 eV at its one k-point. The others are averaged in, and the mean is unsound if they are the majority.", "By our own rule, a cell is partly crystallised if its cations' strongest Bragg peak is over half a perfect crystal's. Glassy ones have 0.15 to 0.4 of it, and some lie between.", "The hybrid's gaps of these glasses can miss those of real films by about 2 eV either way. Silica's is 9.9 eV against a measured 8.9 (Afanas'ev and Stesmans, 2000)."], "this_stack": {"electron_barrier_ev": 1.581, "hole_barrier_ev": 0.455, "r2scan_gap_at_one_k_point_ev": 2.447}, "mean_of_all_stacks": {"electron_barrier_ev": 1.811, "hole_barrier_ev": 0.227, "percent_with_a_gap": 100.0}, "partly_crystallised": false, "strongest_bragg_peak_of_the_cations": 0.498, "mean_atom_of_the_channel_faces": {"bonds_to_insulator_anions": 2.0, "bonds_to_insulator_cations": 0.0, "bonds_along_the_face": 0.0, "share_with_under_four_bonds": 0.0}, "largest_force_left_ev_angstrom": 0.119, "quench_ps": 13.8, "structure_from_learned_potential": {"lattice_angstrom": [[8.708, 4.354, 0.0], [-4.354, 8.708, 0.0], [0.0, 0.0, 29.689]], "sites_fractional": [["Si", 0.0188, 0.0081, 0.4323], ["Si", 0.307, 0.1009, 0.4407], ["Si", 0.1724, 0.3902, 0.4402], ["Si", 0.4633, 0.4773, 0.444], ["Si", 0.3724, 0.7814, 0.4452], ["Si", 0.7299, 0.9188, 0.4415], ["Si", 0.5976, 0.1983, 0.4423], ["Si", 0.8934, 0.2969, 0.4401], ["Si", 0.8146, 0.6177, 0.4425], ["Si", 0.0982, 0.7009, 0.4338], ["C", 0.2453, 0.2456, 0.4036], ["C", 0.3533, 0.9434, 0.4066], ["C", 0.4441, 0.6417, 0.4075], ["C", 0.542, 0.3459, 0.4048], ["C", 0.6539, 0.0521, 0.4042], ["C", 0.7512, 0.7589, 0.406], ["C", 0.842, 0.4552, 0.4057], ["C", 0.951, 0.1543, 0.4008], ["C", 0.0537, 0.8528, 0.3991], ["C", 0.1425, 0.5452, 0.4011], ["Si", 0.1008, 0.201, 0.3652], ["Si", 0.2062, 0.9006, 0.3655], ["Si", 0.297, 0.5957, 0.3668], ["Si", 0.3963, 0.2979, 0.3668], ["Si", 0.5025, 0.9971, 0.3682], ["Si", 0.5967, 0.6998, 0.3695], ["Si", 0.6939, 0.4016, 0.3684], ["Si", 0.7997, 0.1016, 0.3657], ["Si", 0.8996, 0.8017, 0.3653], ["Si", 0.9932, 0.4987, 0.3662], ["C", 0.15, 0.05, 0.33], ["C", 0.45, 0.15, 0.33], ["C", 0.35, 0.45, 0.33], ["C", 0.65, 0.55, 0.33], ["C", 0.55, 0.85, 0.33], ["C", 0.85, 0.95, 0.33], ["C", 0.75, 0.25, 0.33], ["C", 0.05, 0.35, 0.33], ["C", 0.95, 0.65, 0.33], ["C", 0.25, 0.75, 0.33], ["Si", 0.0, 0.0, 0.2933], ["Si", 0.3, 0.1, 0.2933], ["Si", 0.2, 0.4, 0.2933], ["Si", 0.5, 0.5, 0.2933], ["Si", 0.4, 0.8, 0.2933], ["Si", 0.7, 0.9, 0.2933], ["Si", 0.6, 0.2, 0.2933], ["Si", 0.9, 0.3, 0.2933], ["Si", 0.8, 0.6, 0.2933], ["Si", 0.1, 0.7, 0.2933], ["C", 0.25, 0.25, 0.2567], ["C", 0.35, 0.95, 0.2567], ["C", 0.45, 0.65, 0.2567], ["C", 0.55, 0.35, 0.2567], ["C", 0.65, 0.05, 0.2567], ["C", 0.75, 0.75, 0.2567], ["C", 0.85, 0.45, 0.2567], ["C", 0.95, 0.15, 0.2567], ["C", 0.05, 0.85, 0.2567], ["C", 0.15, 0.55, 0.2567], ["Si", 0.1, 0.2, 0.22], ["Si", 0.2, 0.9, 0.22], ["Si", 0.3, 0.6, 0.22], ["Si", 0.4, 0.3, 0.22], ["Si", 0.5, 1.0, 0.22], ["Si", 0.6, 0.7, 0.22], ["Si", 0.7, 0.4, 0.22], ["Si", 0.8, 0.1, 0.22], ["Si", 0.9, 0.8, 0.22], ["Si", 1.0, 0.5, 0.22], ["C", 0.15, 0.05, 0.1833], ["C", 0.45, 0.15, 0.1833], ["C", 0.35, 0.45, 0.1833], ["C", 0.65, 0.55, 0.1833], ["C", 0.55, 0.85, 0.1833], ["C", 0.85, 0.95, 0.1833], ["C", 0.75, 0.25, 0.1833], ["C", 0.05, 0.35, 0.1833], ["C", 0.95, 0.65, 0.1833], ["C", 0.25, 0.75, 0.1833], ["Si", 0.0, 0.0, 0.1467], ["Si", 0.3, 0.1, 0.1467], ["Si", 0.2, 0.4, 0.1467], ["Si", 0.5, 0.5, 0.1467], ["Si", 0.4, 0.8, 0.1467], ["Si", 0.7, 0.9, 0.1467], ["Si", 0.6, 0.2, 0.1467], ["Si", 0.9, 0.3, 0.1467], ["Si", 0.8, 0.6, 0.1467], ["Si", 0.1, 0.7, 0.1467], ["C", 0.25, 0.25, 0.11], ["C", 0.35, 0.95, 0.11], ["C", 0.45, 0.65, 0.11], ["C", 0.55, 0.35, 0.11], ["C", 0.65, 0.05, 0.11], ["C", 0.75, 0.75, 0.11], ["C", 0.85, 0.45, 0.11], ["C", 0.95, 0.15, 0.11], ["C", 0.05, 0.85, 0.11], ["C", 0.15, 0.55, 0.11], ["Si", 0.0975, 0.2033, 0.0741], ["Si", 0.1984, 0.9014, 0.0733], ["Si", 0.3036, 0.6035, 0.0709], ["Si", 0.4011, 0.3029, 0.0739], ["Si", 0.5, 0.9979, 0.0748], ["Si", 0.5962, 0.6973, 0.0719], ["Si", 0.7008, 0.3972, 0.0736], ["Si", 0.8023, 0.0965, 0.0738], ["Si", 0.9013, 0.7987, 0.0732], ["Si", 0.0006, 0.5016, 0.0733], ["C", 0.1444, 0.0538, 0.0377], ["C", 0.451, 0.1491, 0.0393], ["C", 0.3561, 0.4503, 0.0332], ["C", 0.6496, 0.5433, 0.0348], ["C", 0.5452, 0.8517, 0.0356], ["C", 0.8515, 0.9466, 0.036], ["C", 0.7526, 0.2452, 0.0374], ["C", 0.0508, 0.353, 0.0364], ["C", 0.9524, 0.6507, 0.0355], ["C", 0.2503, 0.7575, 0.0334], ["Si", 0.9978, 0.0032, 0.9988], ["Si", 0.2942, 0.1179, 0.0064], ["Si", 0.198, 0.4098, 0.9993], ["Si", 0.5168, 0.4665, 0.995], ["Si", 0.3895, 0.8378, 0.9964], ["Si", 0.7006, 0.8909, 0.0013], ["Si", 0.6064, 0.1774, 0.0034], ["Si", 0.901, 0.2987, 0.0009], ["Si", 0.8015, 0.5969, 0.0008], ["Si", 0.1013, 0.6997, 0.9974], ["N", 0.1501, 0.5518, 0.9669], ["Sc", 0.4021, 0.3206, 0.5236], ["N", 0.7941, 0.496, 0.7984], ["Sc", 0.5265, 0.3681, 0.8924], ["O", 0.1543, 0.0447, 0.4657], ["N", 0.9478, 0.1525, 0.9696], ["O", 0.752, 0.9381, 0.7381], ["Sc", 0.3497, 0.4435, 0.6238], ["N", 0.4482, 0.1486, 0.4745], ["Sc", 0.4351, 0.6587, 0.8971], ["N", 0.8229, 0.7512, 0.6338], ["O", 0.9671, 0.509, 0.5474], ["N", 0.7477, 0.3058, 0.8774], ["O", 0.8987, 0.147, 0.7918], ["Sc", 0.129, 0.8987, 0.5284], ["N", 0.2364, 0.1976, 0.7717], ["O", 0.3398, 0.4825, 0.882], ["O", 0.818, 0.2602, 0.5604], ["Sc", 0.5211, 0.2981, 0.7097], ["Sc", 0.0607, 0.3287, 0.6614], ["O", 0.4706, 0.7825, 0.4894], ["O", 0.4695, 0.1037, 0.7029], ["N", 0.9862, 0.6308, 0.8695], ["Sc", 0.2251, 0.1409, 0.9046], ["O", 0.3545, 0.6311, 0.6522], ["O", 0.2294, 0.9721, 0.6428], ["Sc", 0.2815, 0.7731, 0.7974], ["O", 0.2986, 0.9771, 0.5555], ["O", 0.5676, 0.827, 0.6835], ["Sc", 0.1439, 0.5013, 0.8953], ["O", 0.0114, 0.0254, 0.8793], ["O", 0.4063, 0.2065, 0.8889], ["O", 0.1853, 0.5884, 0.7858], ["O", 0.2537, 0.0348, 0.8481], ["N", 0.1426, 0.7351, 0.5719], ["O", 0.6518, 0.0366, 0.9749], ["Sc", 0.0853, 0.0654, 0.808], ["Sc", 0.4964, 0.9526, 0.5323], ["Sc", 0.8023, 0.0736, 0.525], ["O", 0.3676, 0.5248, 0.5586], ["O", 0.4855, 0.7215, 0.7755], ["Sc", 0.9901, 0.6489, 0.7967], ["O", 0.0725, 0.8457, 0.8072], ["Sc", 0.7829, 0.7659, 0.7043], ["O", 0.0584, 0.1883, 0.6108], ["O", 0.8736, 0.4474, 0.6504], ["O", 0.965, 0.6605, 0.4637], ["O", 0.6662, 0.5825, 0.7074], ["Sc", 0.5785, 0.5369, 0.7963], ["Sc", 0.8453, 0.1105, 0.7257], ["O", 0.6482, 0.0457, 0.5712], ["Sc", 0.0314, 0.3115, 0.5544], ["Sc", 0.3134, 0.8019, 0.6102], ["O", 0.7512, 0.7447, 0.9748], ["Sc", 0.0788, 0.8233, 0.8771], ["O", 0.5686, 0.0815, 0.7966], ["O", 0.9663, 0.993, 0.557], ["N", 0.7498, 0.243, 0.4717], ["O", 0.6631, 0.5022, 0.5728], ["Sc", 0.7166, 0.2472, 0.8098], ["O", 0.5206, 0.5274, 0.9451], ["O", 0.603, 0.5847, 0.8622], ["Sc", 0.9801, 0.0122, 0.6311], ["O", 0.3311, 0.9909, 0.9727], ["Sc", 0.6656, 0.2244, 0.608], ["O", 0.6673, 0.9405, 0.4914], ["Sc", 0.7657, 0.4308, 0.5204], ["N", 0.3065, 0.4478, 0.4711], ["N", 0.2163, 0.7474, 0.4729], ["O", 0.4183, 0.4624, 0.7361], ["O", 0.0293, 0.0872, 0.6957], ["O", 0.5662, 0.3794, 0.6499], ["Sc", 0.991, 0.6171, 0.6051], ["O", 0.9275, 0.6586, 0.7326], ["O", 0.7177, 0.2813, 0.7332], ["O", 0.5229, 0.3461, 0.8169], ["O", 0.0369, 0.3872, 0.7253], ["O", 0.3159, 0.9107, 0.7464], ["Sc", 0.9112, 0.1917, 0.9004], ["O", 0.5508, 0.4497, 0.4917], ["Sc", 0.5425, 0.6377, 0.537], ["Sc", 0.4654, 0.6575, 0.7085], ["O", 0.5582, 0.308, 0.9729], ["O", 0.2209, 0.2595, 0.5451], ["O", 0.7812, 0.0808, 0.6476], ["O", 0.2483, 0.2547, 0.9745], ["O", 0.8486, 0.4485, 0.974], ["Sc", 0.2729, 0.1405, 0.6013], ["O", 0.0519, 0.8531, 0.9702], ["O", 0.1357, 0.4607, 0.6148], ["O", 0.4301, 0.7699, 0.9507], ["O", 0.2705, 0.7524, 0.8663], ["N", 0.515, 0.7981, 0.5814], ["Sc", 0.702, 0.5452, 0.6377], ["O", 0.7306, 0.6173, 0.4894], ["N", 0.0308, 0.3423, 0.473], ["O", 0.0894, 0.2988, 0.8901], ["Sc", 0.2205, 0.4004, 0.7555], ["Sc", 0.1881, 0.5818, 0.5257], ["Sc", 0.3971, 0.1649, 0.8196], ["O", 0.8899, 0.9612, 0.4644], ["Sc", 0.8423, 0.464, 0.7301], ["O", 0.2729, 0.2779, 0.6655], ["Sc", 0.8014, 0.5131, 0.8671], ["Sc", 0.2553, 0.0767, 0.7094], ["O", 0.456, 0.2407, 0.5859], ["Sc", 0.5355, 0.9515, 0.7444], ["Sc", 0.6583, 0.8895, 0.623]]}, "structure_after_r2scan": {"lattice_angstrom": [[8.708, 4.354, 0.0], [-4.354, 8.708, 0.0], [0.0, 0.0, 29.689]], "sites_fractional": [["Si", 0.02, 0.0069, 0.4319], ["Si", 0.3102, 0.1013, 0.4396], ["Si", 0.1762, 0.3896, 0.4401], ["Si", 0.4655, 0.4785, 0.4446], ["Si", 0.375, 0.7834, 0.4461], ["Si", 0.7287, 0.9179, 0.4411], ["Si", 0.5995, 0.1991, 0.4421], ["Si", 0.895, 0.296, 0.4395], ["Si", 0.8156, 0.6179, 0.442], ["Si", 0.1005, 0.7003, 0.4344], ["C", 0.2471, 0.2461, 0.4031], ["C", 0.3549, 0.9435, 0.4062], ["C", 0.4456, 0.6426, 0.4082], ["C", 0.5434, 0.3475, 0.4049], ["C", 0.6543, 0.0519, 0.4039], ["C", 0.7516, 0.7585, 0.4056], ["C", 0.8435, 0.455, 0.4056], ["C", 0.9521, 0.1534, 0.4004], ["C", 0.0552, 0.8514, 0.3991], ["C", 0.1444, 0.5449, 0.4014], ["Si", 0.1017, 0.2011, 0.3652], ["Si", 0.2069, 0.9004, 0.3656], ["Si", 0.2984, 0.5959, 0.3673], ["Si", 0.3978, 0.2987, 0.3669], ["Si", 0.503, 0.9971, 0.3681], ["Si", 0.5972, 0.6997, 0.3695], ["Si", 0.6948, 0.4018, 0.3685], ["Si", 0.8003, 0.1013, 0.3657], ["Si", 0.9006, 0.8019, 0.3654], ["Si", 0.9948, 0.4992, 0.3665], ["C", 0.15, 0.05, 0.33], ["C", 0.45, 0.15, 0.33], ["C", 0.35, 0.45, 0.33], ["C", 0.65, 0.55, 0.33], ["C", 0.55, 0.85, 0.33], ["C", 0.85, 0.95, 0.33], ["C", 0.75, 0.25, 0.33], ["C", 0.05, 0.35, 0.33], ["C", 0.95, 0.65, 0.33], ["C", 0.25, 0.75, 0.33], ["Si", 0.0, 0.0, 0.2933], ["Si", 0.3, 0.1, 0.2933], ["Si", 0.2, 0.4, 0.2933], ["Si", 0.5, 0.5, 0.2933], ["Si", 0.4, 0.8, 0.2933], ["Si", 0.7, 0.9, 0.2933], ["Si", 0.6, 0.2, 0.2933], ["Si", 0.9, 0.3, 0.2933], ["Si", 0.8, 0.6, 0.2933], ["Si", 0.1, 0.7, 0.2933], ["C", 0.25, 0.25, 0.2567], ["C", 0.35, 0.95, 0.2567], ["C", 0.45, 0.65, 0.2567], ["C", 0.55, 0.35, 0.2567], ["C", 0.65, 0.05, 0.2567], ["C", 0.75, 0.75, 0.2567], ["C", 0.85, 0.45, 0.2567], ["C", 0.95, 0.15, 0.2567], ["C", 0.05, 0.85, 0.2567], ["C", 0.15, 0.55, 0.2567], ["Si", 0.1, 0.2, 0.22], ["Si", 0.2, 0.9, 0.22], ["Si", 0.3, 0.6, 0.22], ["Si", 0.4, 0.3, 0.22], ["Si", 0.5, 1.0, 0.22], ["Si", 0.6, 0.7, 0.22], ["Si", 0.7, 0.4, 0.22], ["Si", 0.8, 0.1, 0.22], ["Si", 0.9, 0.8, 0.22], ["Si", 1.0, 0.5, 0.22], ["C", 0.15, 0.05, 0.1833], ["C", 0.45, 0.15, 0.1833], ["C", 0.35, 0.45, 0.1833], ["C", 0.65, 0.55, 0.1833], ["C", 0.55, 0.85, 0.1833], ["C", 0.85, 0.95, 0.1833], ["C", 0.75, 0.25, 0.1833], ["C", 0.05, 0.35, 0.1833], ["C", 0.95, 0.65, 0.1833], ["C", 0.25, 0.75, 0.1833], ["Si", 0.0, 0.0, 0.1467], ["Si", 0.3, 0.1, 0.1467], ["Si", 0.2, 0.4, 0.1467], ["Si", 0.5, 0.5, 0.1467], ["Si", 0.4, 0.8, 0.1467], ["Si", 0.7, 0.9, 0.1467], ["Si", 0.6, 0.2, 0.1467], ["Si", 0.9, 0.3, 0.1467], ["Si", 0.8, 0.6, 0.1467], ["Si", 0.1, 0.7, 0.1467], ["C", 0.25, 0.25, 0.11], ["C", 0.35, 0.95, 0.11], ["C", 0.45, 0.65, 0.11], ["C", 0.55, 0.35, 0.11], ["C", 0.65, 0.05, 0.11], ["C", 0.75, 0.75, 0.11], ["C", 0.85, 0.45, 0.11], ["C", 0.95, 0.15, 0.11], ["C", 0.05, 0.85, 0.11], ["C", 0.15, 0.55, 0.11], ["Si", 0.0976, 0.2033, 0.0739], ["Si", 0.1982, 0.9018, 0.0733], ["Si", 0.3036, 0.6034, 0.0709], ["Si", 0.4016, 0.303, 0.0737], ["Si", 0.4998, 0.9983, 0.0748], ["Si", 0.5965, 0.6975, 0.0721], ["Si", 0.7007, 0.3973, 0.0736], ["Si", 0.8023, 0.0972, 0.0736], ["Si", 0.9013, 0.799, 0.073], ["Si", 0.0006, 0.5015, 0.073], ["C", 0.145, 0.0539, 0.0378], ["C", 0.4512, 0.1491, 0.0395], ["C", 0.3573, 0.451, 0.0331], ["C", 0.65, 0.544, 0.0355], ["C", 0.5454, 0.8516, 0.0362], ["C", 0.8516, 0.9473, 0.0361], ["C", 0.752, 0.2458, 0.0375], ["C", 0.0512, 0.3529, 0.0365], ["C", 0.9522, 0.651, 0.0356], ["C", 0.2497, 0.7577, 0.0342], ["Si", 0.9981, 0.0043, 0.9988], ["Si", 0.2951, 0.1167, 0.0065], ["Si", 0.1987, 0.4097, 0.9996], ["Si", 0.5192, 0.469, 0.9952], ["Si", 0.3893, 0.8359, 0.9977], ["Si", 0.7002, 0.8919, 0.0019], ["Si", 0.6059, 0.1783, 0.0036], ["Si", 0.9006, 0.299, 0.001], ["Si", 0.8008, 0.5975, 0.0013], ["Si", 0.1017, 0.6997, 0.9977], ["N", 0.1519, 0.5521, 0.9676], ["Sc", 0.4152, 0.3242, 0.5249], ["N", 0.8085, 0.5004, 0.7997], ["Sc", 0.5409, 0.3733, 0.8933], ["O", 0.158, 0.0454, 0.4643], ["N", 0.9484, 0.1537, 0.9699], ["O", 0.7671, 0.9396, 0.7412], ["Sc", 0.3532, 0.4604, 0.6266], ["N", 0.4491, 0.1506, 0.4738], ["Sc", 0.4497, 0.6634, 0.8975], ["N", 0.8333, 0.7487, 0.6353], ["O", 0.9919, 0.4886, 0.5515], ["N", 0.7603, 0.3125, 0.8783], ["O", 0.9122, 0.1531, 0.7938], ["Sc", 0.1419, 0.901, 0.5261], ["N", 0.2514, 0.2059, 0.7722], ["O", 0.3547, 0.4889, 0.8829], ["O", 0.819, 0.2622, 0.5602], ["Sc", 0.536, 0.3051, 0.7092], ["Sc", 0.0708, 0.3423, 0.6617], ["O", 0.4702, 0.7921, 0.4907], ["O", 0.4842, 0.1103, 0.7037], ["N", 0.0011, 0.6376, 0.8704], ["Sc", 0.2381, 0.1463, 0.9039], ["O", 0.3815, 0.6461, 0.6518], ["O", 0.2339, 0.9769, 0.6435], ["Sc", 0.2948, 0.7823, 0.7987], ["O", 0.3027, 0.9823, 0.5561], ["O", 0.5851, 0.8328, 0.6861], ["Sc", 0.1576, 0.5065, 0.8956], ["O", 0.0328, 0.0335, 0.8807], ["O", 0.4193, 0.2131, 0.8888], ["O", 0.1992, 0.5972, 0.7868], ["O", 0.2708, 0.0396, 0.847], ["N", 0.1442, 0.7387, 0.5712], ["O", 0.6507, 0.0368, 0.9756], ["Sc", 0.1, 0.0713, 0.8081], ["Sc", 0.5047, 0.9667, 0.5349], ["Sc", 0.8078, 0.0762, 0.5219], ["O", 0.3794, 0.532, 0.5606], ["O", 0.4968, 0.7276, 0.7768], ["Sc", 0.0042, 0.6581, 0.7975], ["O", 0.086, 0.853, 0.8086], ["Sc", 0.7943, 0.7688, 0.7057], ["O", 0.067, 0.1939, 0.6132], ["O", 0.8808, 0.4444, 0.6521], ["O", 0.9665, 0.6578, 0.4635], ["O", 0.6767, 0.5825, 0.709], ["Sc", 0.5959, 0.5463, 0.7977], ["Sc", 0.8562, 0.1134, 0.7277], ["O", 0.6777, 0.0333, 0.5725], ["Sc", 0.037, 0.271, 0.5479], ["Sc", 0.3193, 0.807, 0.6091], ["O", 0.7502, 0.7458, 0.9757], ["Sc", 0.0951, 0.8299, 0.8786], ["O", 0.5855, 0.0901, 0.7972], ["O", 0.9981, 0.0435, 0.5447], ["N", 0.7521, 0.2439, 0.4713], ["O", 0.6828, 0.5205, 0.5726], ["Sc", 0.7312, 0.2559, 0.8102], ["O", 0.5365, 0.5309, 0.9455], ["O", 0.6196, 0.5935, 0.8631], ["Sc", 0.0052, 0.018, 0.6378], ["O", 0.3333, 0.9889, 0.9732], ["Sc", 0.6819, 0.2133, 0.609], ["O", 0.668, 0.943, 0.4911], ["Sc", 0.7854, 0.4393, 0.5228], ["N", 0.3094, 0.4445, 0.4721], ["N", 0.2191, 0.746, 0.4731], ["O", 0.4236, 0.4672, 0.7322], ["O", 0.0439, 0.0826, 0.7001], ["O", 0.5764, 0.3746, 0.6471], ["Sc", 0.9987, 0.6186, 0.6067], ["O", 0.94, 0.6624, 0.7337], ["O", 0.7313, 0.2864, 0.7341], ["O", 0.5356, 0.3563, 0.8166], ["O", 0.05, 0.3882, 0.7265], ["O", 0.3304, 0.9206, 0.7479], ["Sc", 0.9251, 0.1969, 0.9004], ["O", 0.5534, 0.4555, 0.4924], ["Sc", 0.5511, 0.6465, 0.5369], ["Sc", 0.4789, 0.6652, 0.7099], ["O", 0.5572, 0.3091, 0.9734], ["O", 0.2352, 0.2996, 0.556], ["O", 0.799, 0.0791, 0.6509], ["O", 0.2498, 0.254, 0.9749], ["O", 0.8485, 0.4495, 0.9747], ["Sc", 0.2879, 0.148, 0.6037], ["O", 0.0524, 0.8533, 0.9707], ["O", 0.1521, 0.5017, 0.6314], ["O", 0.4259, 0.7622, 0.9529], ["O", 0.2855, 0.7592, 0.8673], ["N", 0.5215, 0.8066, 0.5821], ["Sc", 0.7107, 0.542, 0.6389], ["O", 0.7352, 0.6193, 0.4895], ["N", 0.0348, 0.3368, 0.4725], ["O", 0.1024, 0.3054, 0.8907], ["Sc", 0.2328, 0.4094, 0.7565], ["Sc", 0.1935, 0.5707, 0.5281], ["Sc", 0.4128, 0.1732, 0.8196], ["O", 0.8896, 0.9584, 0.463], ["Sc", 0.8572, 0.4679, 0.7311], ["O", 0.2863, 0.2774, 0.6624], ["Sc", 0.8163, 0.5199, 0.8685], ["Sc", 0.2708, 0.0842, 0.7109], ["O", 0.4805, 0.2087, 0.5799], ["Sc", 0.5507, 0.9579, 0.7456], ["Sc", 0.6727, 0.8867, 0.6241]]}, "definitions": "The barrier for holes is the channel's valence edge less the insulator's, and that for electrons is the insulator's conduction edge less the channel's. By our own rule, the glass's valence edge passes over one filled level for every 20 anions, which in oxides usually puts it 0.2 to 0.7 eV under the highest, and with nitrogen can put it further. Its conduction edge passes over up to as many empty levels that are spread over fewer than ten atoms.", "run_times": ["r²SCAN and HSE06 on the channel's crystal in our DFT code (8 atoms): 9 s on 16 vCPUs (AMD EPYC).", "melt, quench and vibrations of the glass with PET-MAD, 6 runs (111 atoms): 2,150 to 3,052 s each on 4 vCPUs (AMD EPYC).", "r²SCAN relaxation of the glass in our DFT code, 6 runs (111 atoms): 110 to 564 s each on 16 vCPUs (AMD EPYC).", "levels of the glass in our DFT code, once with HSE06 and twice with dielectric-dependent PBE0, 6 runs (111 atoms): 247 to 531 s each on 16 vCPUs (AMD EPYC).", "melt and quench of the insulator on the channel with PET-MAD, 10 runs (238 atoms): 1,151 to 2,953 s each on 16 vCPUs (AMD EPYC).", "r²SCAN relaxation of the stack in our DFT code, 10 runs (238 atoms): 94 to 284 s each on 16 vCPUs (AMD EPYC, Intel Xeon)."]}